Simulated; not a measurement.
{"series": "A molecule breaks one of a surface atom's bonds (the etchant: HF; the proton's relay: H₂O; the surface: amorphous SiO₂ with 1.4 free OH per nm²; the site: 1; the bond: to *O (a back bond); the atom's bonds to the solid: 3)", "what_changes": "the atom's end groups", "about": "These values are gathered from the members' own records, and the series may have further members that aren't given here. A pair of members is compared in the methods that have both. The methods disagree on it if two put it in opposite orders, each by more than any stated margin, and it's otherwise too close to tell if one is within that margin. Signs are counted likewise. A percentage is null where the mean size is within the margin. Agreement between methods doesn't show that they're right.", "quantities": [{"quantity": "the barrier from the lowest earlier minimum on the surface to the saddle, in eV", "methods_and_checks": ["Plane-wave PAW DFT on slabs in VASP 6.6.1, with no zero-point terms. A learned potential proposed the structures, r²SCAN+rVV10 converged them, and any other method is a single point on those. Where 17 saddles from the same search were set against experiments, mostly for small molecules on silicon and metals, r²SCAN+rVV10's energy from the gas was off by 0.38 eV on average (70% of their mean size), and too low in 16. Against seven measured activation energies of eliminations from silanes, halodisilanes and germanes in the gas, r²SCAN+rVV10 with zero-point terms was off by 0.18 eV on average (8%), and missed our mark on the changes between like reactions (0.28 eV off, or about 100% of their mean size). On those molecules ωB97M-V (7%) and CCSD(T) (5%) met our marks. The highest step of one atom's removal didn't predict the measured activation energies of eight whole etches of Si and SiO₂, and missed our mark. Three of those, all by halogens or their atoms, had a stage for which no path to a stable product was found, and the other five were off by 0.8 eV on average (about 80%). These checks, and any counts of repeated searches, are from calculations in our DFT code, another code. The quickest 26 of 28 steps that were searched afresh in both codes had the same sort of outcome, though in one a search found only a part of the path. Their r²SCAN+rVV10 barriers and other energies differed by a mean 0.018 eV (under 2%), and by at most 0.05 eV but for two reaction energies (0.13 and 0.28 eV), whose searches probably found different products. The other 2 weren't compared. RPBE has no dispersion term, so can put a state that dispersion binds, as it does a large adsorbed molecule, far too high. The methods' agreement is therefore also counted without it. A value “on a cluster” is a hybrid's on the slab, corrected to the named method on a cluster that is cut from it, and so isn't independent of that hybrid's."], "members": [{"member": "(OH)", "note": "Its own record lists a doubt. It counts from an adsorbed form off the path, and 0.39 eV of it in r²SCAN+rVV10 is only the rise from there to the path's start.", "r²SCAN+rVV10": 0.56, "HSE06-D3(BJ)": 0.72, "rev-vdW-DF2": 0.61, "RPBE": 1.08, "ωB97M-V on a cluster": 0.67}, {"member": "F", "note": "Its own record lists a doubt.", "r²SCAN+rVV10": 0.38, "HSE06-D3(BJ)": 0.48, "rev-vdW-DF2": 0.39, "RPBE": 0.57, "ωB97M-V on a cluster": 0.44}], "agreement": {"margin": 0.03, "all methods but RPBE and ωB97M-V on a cluster": {"on_each_member's_sign": {"agree": 2, "disagree": 0}, "on_each_pair's_order": {"agree": 1, "disagree": 0}}, "all methods": {"on_each_member's_sign": {"agree": 2, "disagree": 0}, "on_each_pair's_order": {"agree": 1, "disagree": 0}}, "HSE06-D3(BJ) against r²SCAN+rVV10": {"on_each_member's_sign": {"agree": 2, "disagree": 0}, "on_each_pair's_order": {"agree": 1, "disagree": 0}, "mean_difference": 0.13, "mean_absolute_difference_as_percent_of_the_mean_size": 27.7, "mean_absolute_difference_in_changes_between_members_as_percent_of_their_mean_size": 33.3}, "rev-vdW-DF2 against r²SCAN+rVV10": {"on_each_member's_sign": {"agree": 2, "disagree": 0}, "on_each_pair's_order": {"agree": 1, "disagree": 0}, "mean_difference": 0.03, "mean_absolute_difference_as_percent_of_the_mean_size": 6.4, "mean_absolute_difference_in_changes_between_members_as_percent_of_their_mean_size": 22.2}, "RPBE against r²SCAN+rVV10": {"on_each_member's_sign": {"agree": 2, "disagree": 0}, "on_each_pair's_order": {"agree": 1, "disagree": 0}, "mean_difference": 0.355, "mean_absolute_difference_as_percent_of_the_mean_size": 75.5, "mean_absolute_difference_in_changes_between_members_as_percent_of_their_mean_size": 183.3}, "ωB97M-V on a cluster against r²SCAN+rVV10": {"on_each_member's_sign": {"agree": 2, "disagree": 0}, "on_each_pair's_order": {"agree": 1, "disagree": 0}, "mean_difference": 0.085, "mean_absolute_difference_as_percent_of_the_mean_size": 18.1, "mean_absolute_difference_in_changes_between_members_as_percent_of_their_mean_size": 27.8}}}, {"quantity": "the largest rise on the whole way from the reactants to the products, any desorption included, in eV", "methods_and_checks": ["Plane-wave PAW DFT on slabs in VASP 6.6.1, with no zero-point terms. A learned potential proposed the structures, r²SCAN+rVV10 converged them, and any other method is a single point on those. Where 17 saddles from the same search were set against experiments, mostly for small molecules on silicon and metals, r²SCAN+rVV10's energy from the gas was off by 0.38 eV on average (70% of their mean size), and too low in 16. Against seven measured activation energies of eliminations from silanes, halodisilanes and germanes in the gas, r²SCAN+rVV10 with zero-point terms was off by 0.18 eV on average (8%), and missed our mark on the changes between like reactions (0.28 eV off, or about 100% of their mean size). On those molecules ωB97M-V (7%) and CCSD(T) (5%) met our marks. The highest step of one atom's removal didn't predict the measured activation energies of eight whole etches of Si and SiO₂, and missed our mark. Three of those, all by halogens or their atoms, had a stage for which no path to a stable product was found, and the other five were off by 0.8 eV on average (about 80%). These checks, and any counts of repeated searches, are from calculations in our DFT code, another code. The quickest 26 of 28 steps that were searched afresh in both codes had the same sort of outcome, though in one a search found only a part of the path. Their r²SCAN+rVV10 barriers and other energies differed by a mean 0.018 eV (under 2%), and by at most 0.05 eV but for two reaction energies (0.13 and 0.28 eV), whose searches probably found different products. The other 2 weren't compared. RPBE has no dispersion term, so can put a state that dispersion binds, as it does a large adsorbed molecule, far too high. The methods' agreement is therefore also counted without it. A value “on a cluster” is a hybrid's on the slab, corrected to the named method on a cluster that is cut from it, and so isn't independent of that hybrid's."], "members": [{"member": "(OH)", "note": "Its own record lists a doubt. It includes the relay's own desorption.", "r²SCAN+rVV10": 0.7, "HSE06-D3(BJ)": 0.72, "rev-vdW-DF2": 0.66, "RPBE": 1.08, "ωB97M-V on a cluster": 0.67}, {"member": "F", "note": "Its own record lists a doubt. It includes the relay's own desorption.", "r²SCAN+rVV10": 0.54, "HSE06-D3(BJ)": 0.48, "rev-vdW-DF2": 0.49, "RPBE": 0.57, "ωB97M-V on a cluster": 0.47}], "agreement": {"margin": 0.03, "all methods but RPBE and ωB97M-V on a cluster": {"on_each_member's_sign": {"agree": 2, "disagree": 0}, "on_each_pair's_order": {"agree": 1, "disagree": 0}}, "all methods": {"on_each_member's_sign": {"agree": 2, "disagree": 0}, "on_each_pair's_order": {"agree": 1, "disagree": 0}}, "HSE06-D3(BJ) against r²SCAN+rVV10": {"on_each_member's_sign": {"agree": 2, "disagree": 0}, "on_each_pair's_order": {"agree": 1, "disagree": 0}, "mean_difference": -0.02, "mean_absolute_difference_as_percent_of_the_mean_size": 6.5, "mean_absolute_difference_in_changes_between_members_as_percent_of_their_mean_size": 50.0}, "rev-vdW-DF2 against r²SCAN+rVV10": {"on_each_member's_sign": {"agree": 2, "disagree": 0}, "on_each_pair's_order": {"agree": 1, "disagree": 0}, "mean_difference": -0.045, "mean_absolute_difference_as_percent_of_the_mean_size": 7.3, "mean_absolute_difference_in_changes_between_members_as_percent_of_their_mean_size": 6.3}, "RPBE against r²SCAN+rVV10": {"on_each_member's_sign": {"agree": 2, "disagree": 0}, "on_each_pair's_order": {"agree": 1, "disagree": 0}, "mean_difference": 0.205, "mean_absolute_difference_as_percent_of_the_mean_size": 33.1, "mean_absolute_difference_in_changes_between_members_as_percent_of_their_mean_size": 218.8}, "ωB97M-V on a cluster against r²SCAN+rVV10": {"on_each_member's_sign": {"agree": 2, "disagree": 0}, "on_each_pair's_order": {"agree": 1, "disagree": 0}, "mean_difference": -0.05, "mean_absolute_difference_as_percent_of_the_mean_size": 8.1, "mean_absolute_difference_in_changes_between_members_as_percent_of_their_mean_size": 25.0}}}, {"quantity": "the saddle's energy from the gas, in eV", "methods_and_checks": ["Plane-wave PAW DFT on slabs in VASP 6.6.1, with no zero-point terms. A learned potential proposed the structures, r²SCAN+rVV10 converged them, and any other method is a single point on those. Where 17 saddles from the same search were set against experiments, mostly for small molecules on silicon and metals, r²SCAN+rVV10's energy from the gas was off by 0.38 eV on average (70% of their mean size), and too low in 16. Against seven measured activation energies of eliminations from silanes, halodisilanes and germanes in the gas, r²SCAN+rVV10 with zero-point terms was off by 0.18 eV on average (8%), and missed our mark on the changes between like reactions (0.28 eV off, or about 100% of their mean size). On those molecules ωB97M-V (7%) and CCSD(T) (5%) met our marks. The highest step of one atom's removal didn't predict the measured activation energies of eight whole etches of Si and SiO₂, and missed our mark. Three of those, all by halogens or their atoms, had a stage for which no path to a stable product was found, and the other five were off by 0.8 eV on average (about 80%). These checks, and any counts of repeated searches, are from calculations in our DFT code, another code. The quickest 26 of 28 steps that were searched afresh in both codes had the same sort of outcome, though in one a search found only a part of the path. Their r²SCAN+rVV10 barriers and other energies differed by a mean 0.018 eV (under 2%), and by at most 0.05 eV but for two reaction energies (0.13 and 0.28 eV), whose searches probably found different products. The other 2 weren't compared. RPBE has no dispersion term, so can put a state that dispersion binds, as it does a large adsorbed molecule, far too high. The methods' agreement is therefore also counted without it. A value “on a cluster” is a hybrid's on the slab, corrected to the named method on a cluster that is cut from it, and so isn't independent of that hybrid's."], "members": [{"member": "(OH)", "note": "Its own record lists a doubt.", "r²SCAN+rVV10": -0.78, "HSE06-D3(BJ)": -0.51, "rev-vdW-DF2": -0.63, "RPBE": 0.45, "ωB97M-V on a cluster": -0.52}, {"member": "F", "note": "Its own record lists a doubt.", "r²SCAN+rVV10": -0.83, "HSE06-D3(BJ)": -0.56, "rev-vdW-DF2": -0.67, "RPBE": 0.4, "ωB97M-V on a cluster": -0.57}], "agreement": {"margin": 0.03, "all methods but RPBE and ωB97M-V on a cluster": {"on_each_member's_sign": {"agree": 2, "disagree": 0}, "on_each_pair's_order": {"agree": 1, "disagree": 0}}, "all methods": {"on_each_member's_sign": {"agree": 0, "disagree": 2}, "on_each_pair's_order": {"agree": 1, "disagree": 0}}, "HSE06-D3(BJ) against r²SCAN+rVV10": {"on_each_member's_sign": {"agree": 2, "disagree": 0}, "on_each_pair's_order": {"agree": 1, "disagree": 0}, "mean_difference": 0.27, "mean_absolute_difference_as_percent_of_the_mean_size": 33.5, "mean_absolute_difference_in_changes_between_members_as_percent_of_their_mean_size": 0.0}, "rev-vdW-DF2 against r²SCAN+rVV10": {"on_each_member's_sign": {"agree": 2, "disagree": 0}, "on_each_pair's_order": {"agree": 1, "disagree": 0}, "mean_difference": 0.155, "mean_absolute_difference_as_percent_of_the_mean_size": 19.3, "mean_absolute_difference_in_changes_between_members_as_percent_of_their_mean_size": 20.0}, "RPBE against r²SCAN+rVV10": {"on_each_member's_sign": {"agree": 0, "disagree": 2}, "on_each_pair's_order": {"agree": 1, "disagree": 0}, "mean_difference": 1.23, "mean_absolute_difference_as_percent_of_the_mean_size": 152.8, "mean_absolute_difference_in_changes_between_members_as_percent_of_their_mean_size": 0.0}, "ωB97M-V on a cluster against r²SCAN+rVV10": {"on_each_member's_sign": {"agree": 2, "disagree": 0}, "on_each_pair's_order": {"agree": 1, "disagree": 0}, "mean_difference": 0.26, "mean_absolute_difference_as_percent_of_the_mean_size": 32.3, "mean_absolute_difference_in_changes_between_members_as_percent_of_their_mean_size": 0.0}}}, {"quantity": "the adsorption energy, in eV", "methods_and_checks": ["Plane-wave PAW DFT on slabs in VASP 6.6.1, with no zero-point terms. A learned potential proposed the structures, r²SCAN+rVV10 converged them, and any other method is a single point on those. Where 17 saddles from the same search were set against experiments, mostly for small molecules on silicon and metals, r²SCAN+rVV10's energy from the gas was off by 0.38 eV on average (70% of their mean size), and too low in 16. Against seven measured activation energies of eliminations from silanes, halodisilanes and germanes in the gas, r²SCAN+rVV10 with zero-point terms was off by 0.18 eV on average (8%), and missed our mark on the changes between like reactions (0.28 eV off, or about 100% of their mean size). On those molecules ωB97M-V (7%) and CCSD(T) (5%) met our marks. The highest step of one atom's removal didn't predict the measured activation energies of eight whole etches of Si and SiO₂, and missed our mark. Three of those, all by halogens or their atoms, had a stage for which no path to a stable product was found, and the other five were off by 0.8 eV on average (about 80%). These checks, and any counts of repeated searches, are from calculations in our DFT code, another code. The quickest 26 of 28 steps that were searched afresh in both codes had the same sort of outcome, though in one a search found only a part of the path. Their r²SCAN+rVV10 barriers and other energies differed by a mean 0.018 eV (under 2%), and by at most 0.05 eV but for two reaction energies (0.13 and 0.28 eV), whose searches probably found different products. The other 2 weren't compared. RPBE has no dispersion term, so can put a state that dispersion binds, as it does a large adsorbed molecule, far too high. The methods' agreement is therefore also counted without it. A value “on a cluster” is a hybrid's on the slab, corrected to the named method on a cluster that is cut from it, and so isn't independent of that hybrid's."], "members": [{"member": "(OH)", "note": "Its own record lists a doubt.", "r²SCAN+rVV10": -1.34, "HSE06-D3(BJ)": -1.23, "rev-vdW-DF2": -1.24, "RPBE": -0.62, "ωB97M-V on a cluster": -1.19}, {"member": "F", "note": "Its own record lists a doubt.", "r²SCAN+rVV10": -1.21, "HSE06-D3(BJ)": -1.04, "rev-vdW-DF2": -1.06, "RPBE": -0.17, "ωB97M-V on a cluster": -1.01}], "agreement": {"margin": 0.03, "all methods but RPBE and ωB97M-V on a cluster": {"on_each_member's_sign": {"agree": 2, "disagree": 0}, "on_each_pair's_order": {"agree": 1, "disagree": 0}}, "all methods": {"on_each_member's_sign": {"agree": 2, "disagree": 0}, "on_each_pair's_order": {"agree": 1, "disagree": 0}}, "HSE06-D3(BJ) against r²SCAN+rVV10": {"on_each_member's_sign": {"agree": 2, "disagree": 0}, "on_each_pair's_order": {"agree": 1, "disagree": 0}, "mean_difference": 0.14, "mean_absolute_difference_as_percent_of_the_mean_size": 11.0, "mean_absolute_difference_in_changes_between_members_as_percent_of_their_mean_size": 46.2}, "rev-vdW-DF2 against r²SCAN+rVV10": {"on_each_member's_sign": {"agree": 2, "disagree": 0}, "on_each_pair's_order": {"agree": 1, "disagree": 0}, "mean_difference": 0.125, "mean_absolute_difference_as_percent_of_the_mean_size": 9.8, "mean_absolute_difference_in_changes_between_members_as_percent_of_their_mean_size": 38.5}, "RPBE against r²SCAN+rVV10": {"on_each_member's_sign": {"agree": 2, "disagree": 0}, "on_each_pair's_order": {"agree": 1, "disagree": 0}, "mean_difference": 0.88, "mean_absolute_difference_as_percent_of_the_mean_size": 69.0, "mean_absolute_difference_in_changes_between_members_as_percent_of_their_mean_size": 246.2}, "ωB97M-V on a cluster against r²SCAN+rVV10": {"on_each_member's_sign": {"agree": 2, "disagree": 0}, "on_each_pair's_order": {"agree": 1, "disagree": 0}, "mean_difference": 0.175, "mean_absolute_difference_as_percent_of_the_mean_size": 13.7, "mean_absolute_difference_in_changes_between_members_as_percent_of_their_mean_size": 38.5}}}, {"quantity": "the reaction energy, in eV", "methods_and_checks": ["Plane-wave PAW DFT on slabs in VASP 6.6.1, with no zero-point terms. A learned potential proposed the structures, r²SCAN+rVV10 converged them, and any other method is a single point on those. Where 17 saddles from the same search were set against experiments, mostly for small molecules on silicon and metals, r²SCAN+rVV10's energy from the gas was off by 0.38 eV on average (70% of their mean size), and too low in 16. Against seven measured activation energies of eliminations from silanes, halodisilanes and germanes in the gas, r²SCAN+rVV10 with zero-point terms was off by 0.18 eV on average (8%), and missed our mark on the changes between like reactions (0.28 eV off, or about 100% of their mean size). On those molecules ωB97M-V (7%) and CCSD(T) (5%) met our marks. The highest step of one atom's removal didn't predict the measured activation energies of eight whole etches of Si and SiO₂, and missed our mark. Three of those, all by halogens or their atoms, had a stage for which no path to a stable product was found, and the other five were off by 0.8 eV on average (about 80%). These checks, and any counts of repeated searches, are from calculations in our DFT code, another code. The quickest 26 of 28 steps that were searched afresh in both codes had the same sort of outcome, though in one a search found only a part of the path. Their r²SCAN+rVV10 barriers and other energies differed by a mean 0.018 eV (under 2%), and by at most 0.05 eV but for two reaction energies (0.13 and 0.28 eV), whose searches probably found different products. The other 2 weren't compared. RPBE has no dispersion term, so can put a state that dispersion binds, as it does a large adsorbed molecule, far too high. The methods' agreement is therefore also counted without it. A value “on a cluster” is a hybrid's on the slab, corrected to the named method on a cluster that is cut from it, and so isn't independent of that hybrid's."], "members": [{"member": "(OH)", "note": "Its own record lists a doubt.", "r²SCAN+rVV10": -2.09, "HSE06-D3(BJ)": -2.0, "rev-vdW-DF2": -1.74, "RPBE": -1.26, "ωB97M-V on a cluster": -2.01}, {"member": "F", "note": "Its own record lists a doubt. It's to the lowest product found. The path's own is -1.96 eV in r²SCAN+rVV10.", "r²SCAN+rVV10": -2.01, "HSE06-D3(BJ)": -1.93, "rev-vdW-DF2": -1.69, "RPBE": -1.38}], "agreement": {"margin": 0.03, "all methods but RPBE and ωB97M-V on a cluster": {"on_each_member's_sign": {"agree": 2, "disagree": 0}, "on_each_pair's_order": {"agree": 1, "disagree": 0}}, "all methods": {"on_each_member's_sign": {"agree": 2, "disagree": 0}, "on_each_pair's_order": {"agree": 0, "disagree": 1}}, "HSE06-D3(BJ) against r²SCAN+rVV10": {"on_each_member's_sign": {"agree": 2, "disagree": 0}, "on_each_pair's_order": {"agree": 1, "disagree": 0}, "mean_difference": 0.085, "mean_absolute_difference_as_percent_of_the_mean_size": 4.1, "mean_absolute_difference_in_changes_between_members_as_percent_of_their_mean_size": 12.5}, "rev-vdW-DF2 against r²SCAN+rVV10": {"on_each_member's_sign": {"agree": 2, "disagree": 0}, "on_each_pair's_order": {"agree": 1, "disagree": 0}, "mean_difference": 0.335, "mean_absolute_difference_as_percent_of_the_mean_size": 16.3, "mean_absolute_difference_in_changes_between_members_as_percent_of_their_mean_size": 37.5}, "RPBE against r²SCAN+rVV10": {"on_each_member's_sign": {"agree": 2, "disagree": 0}, "on_each_pair's_order": {"agree": 0, "disagree": 1}, "mean_difference": 0.73, "mean_absolute_difference_as_percent_of_the_mean_size": 35.6, "mean_absolute_difference_in_changes_between_members_as_percent_of_their_mean_size": 250.0}}}]}